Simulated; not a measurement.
{"formula": "PtRu2(NH3)10Cl10", "space_group": "C2/m", "property": "magnetic ground state among collinear orders", "method": {"name": "r²SCAN+rVV10", "program": "dft", "known_error": "On insulators without a U in our tests, it told rightly whether a magnet has a net moment or is an antiferromagnet in 124 of 135, missed measured ordered moments by 0.4 μB on average, and gave an order to 9 of 22 that really have none. Its competing phases and elements may have used any of our builds. Put on one zero, their energies agreed within 0.13 meV per atom in nine of ten, but about one magnetic run in fifty ended in another state."}, "notes": ["The moments are spins alone, and a site's is that within a sphere whose radius is about 0.4 of its atom's shortest bond.", "A label such as Cl3 counts that element's sites, in the structure's order.", "The values with spin–orbit coupling rest on a further run, with no atom moved and the spins started along c. All the others leave it out.", "Without a U, the gap in r²SCAN+rVV10 of a compound with moments on an open d shell can be several times too narrow.", "The magnetic orders were compared without spin–orbit coupling, which is strong on Ru, and can change which is lowest."], "caution": "Some of these results are doubtful; see the notes after them.", "structure": {"cell": {"a": 11.037, "b": 7.915, "c": 13.287, "beta": 99.38}, "sites": [["Pt", "2a", 0, 0, 0], ["Ru", "4i", 0.3265, 0, 0.6985], ["N", "4i", 0.5019, 0, 0.7873], ["N", "8j", 0.1135, 0.3088, 0.394], ["N", "8j", 0.2348, 0.3122, 0.2084], ["H", "4i", 0.4339, 0, 0.2611], ["H", "8j", 0.0186, 0.3973, 0.8339], ["H", "8j", 0.0216, 0.2829, 0.38], ["H", "8j", 0.1325, 0.344, 0.4691], ["H", "8j", 0.1584, 0.1968, 0.3888], ["H", "8j", 0.182, 0.2964, 0.1385], ["H", "8j", 0.18, 0.1556, 0.8057], ["H", "8j", 0.2577, 0.3031, 0.7567], ["Cl", "4g", 0, 0.2929, 0], ["Cl", "4i", 0.0102, 0, 0.1775], ["Cl", "4i", 0.1318, 0, 0.5983], ["Cl", "4i", 0.2144, 0, 0.0208], ["Cl", "4i", 0.3197, 0, 0.3776]], "relaxed_in": "r²SCAN+rVV10", "starting_structure": "a calculated one from the Materials Cloud three-dimensional crystals database, as copied in the data set Massive Atomic Diversity"}, "values": {"magnetic_order": "ferromagnetic", "kind_of_order_is_decided_in_this_method": false, "net_moment_μB_per_formula_unit": 2.0, "magnetisation_T": 0.041, "site_moments_μB": {"Ru": 0.67, "Cl3": 0.06}, "with_spin_orbit": {"sizes_of_spin_moments_μB": {"Ru": 0.66}, "net_spin_moment_μB_per_formula_unit": 1.98}, "without_it_on_the_same_k_points": {"sizes_of_spin_moments_μB": {"Ru": 0.67}, "net_spin_moment_μB_per_formula_unit": 2.0}, "list_of_orders": [{"order": "spins opposed in none of the Ru–Ru pairs at 6.59 Å, none at 6.79 Å and all at 8.30 Å", "energy_meV_per_magnetic_atom": 0.0}, {"order": "parallel spins", "energy_meV_per_magnetic_atom": 0}, {"order": "spins opposed in all of the Ru–Ru pairs at 6.59 Å, none at 6.79 Å and all at 8.30 Å", "energy_meV_per_magnetic_atom": 0.0}, {"order": "spins opposed in none of the Ru–Ru pairs at 6.59 Å, all at 6.79 Å and all at 8.30 Å", "energy_meV_per_magnetic_atom": 0.1}]}, "ground_state": {"method": "r²SCAN+rVV10", "program": "dft", "energy_above_hull_meV_per_atom": 46}, "notes_on_the_results": {"notes": ["By their coarse meshes of k-points, the list's energies can be several meV off.", "The lowest orders that were compared lie within 1 meV per magnetic atom of each other, so in this method the crystal would order only below about 10 K, if at all, unless other pairs of spins couple more strongly.", "The magnetic order is undecided, since the lowest states are too close to rank with confidence. One of them has opposed spins and no net moment, and the values are for another.", "This is the lowest state found from 13 collinear starts. The list's distances and energies, per Ru, are from rougher runs with fewer k-points, on the structure relaxed from parallel spins. The gap depends on the order: in r²SCAN+rVV10 and on the same k-points, another state, with opposed spins and no net moment, has a gap that is 0.05 eV wider. The list leaves out further states, from +0.1 up."]}}